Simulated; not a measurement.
{"material": "amorphous Dy₀.₉Al₀.₁O₁.₀₉N₀.₂₇ on Si", "family": "amorphous insulators on silicon, germanium and other cubic channels", "design": {"channel": "Si", "host": "Dy", "guest": "Al", "share": 0.1, "nitrogen": 0.2}, "what": "one periodic stack of amorphous Dy₀.₉Al₀.₁O₁.₀₉N₀.₂₇ and Si(001), with two interfaces", "formula": "Al5Dy43N16O64Si88", "method": "A stack is periodic, with two abrupt interfaces on Si(001), and has no native oxide, interlayer, hydrogen or fixed charge. The insulator has just enough extra anions to take the electrons of the faces' cut bonds. The insulator was melted and quenched between the faces by the learned potential PET-MAD, with every mass set to 25 u, under restraints that keep the channel whole, its back bonds free of anions, the anions apart and the film unpolarised. Then r²SCAN relaxed it for up to about eight steps at one k-point, with the channel's inner planes held, and lined up the two sides by the potentials at their atoms. The insulator's edges are medians over 6 cells of the glass alone, which PET-MAD quenched and r²SCAN relaxed. They are from PBE0 with 1/ε∞ of exact exchange, in one snapshot of PET-MAD's zero-point and 300 K vibrations. The channel's edges are HSE06's at r²SCAN's lattice, with the valence edge raised as spin–orbit coupling raises r²SCAN's. The code is our DFT code, but for the channel's lattice and spin–orbit shift and the glass's ε∞, which are VASP's.", "check_against_measurements": {"summary": "This method failed its check, against internal photoemission from one group on 12 channels and photoemission from seven groups on silicon. Between channels, a change in the insulator's conduction edge over the channel's valence edge was 0.68 eV off (root mean square), where 0.5 was allowed and predicting no change gives 0.70. A change of insulator was 0.69 eV off for electrons, against 0.64, and 0.87 for holes, against 0.92. Without silica, both were about twice as far off as predicting no change. Against internal photoemission, the conduction edges of insulators other than silica lay 0.5 eV too low on silicon, on average, and 0.5 eV too high on germanium. Barriers for holes were 0.7 eV too high on average, and Al₂O₃'s and HfO₂'s on silicon 0.9 to 2.3 eV too high. Nine of the alloy channels weren't compared, SiGe among them. The channel's gap, which the barrier for electrons subtracts, is unchecked, as are the density, the permittivity and the bonds.", "properties": {}}, "known_limit": "Where our DFT code holds a lanthanide's 4f shell in the core, it uses pslibrary's PAW files with an added f projector. That projector was set by agreement with VASP, so a repeat in VASP isn't wholly independent.", "caveats": ["The potential feels no long-range field, and it sets where the ions near the interface end up, and so the interface's dipole. Melting eight pairs again in r²SCAN moved their mean barriers by up to 0.7 eV, and the standard errors leave that out.", "A stack has a gap if r²SCAN gives it over 0.3 eV at its one k-point. The others are averaged in, and the mean is unsound if they are the majority.", "The learned potential treated Dy as Y. DFT has Dy with its 4f shell in the core, so the edges leave out any 4f levels.", "By our own rule, a cell is partly crystallised if its cations' strongest Bragg peak is over half a perfect crystal's. Glassy ones have 0.15 to 0.4 of it, and some lie between.", "The hybrid's gaps of these glasses can miss those of real films by about 2 eV either way. Silica's is 9.9 eV against a measured 8.9 (Afanas'ev and Stesmans, 2000)."], "against_photoemission": "This very pair wasn't compared. Nitrogen moves the valence edge, and this design may miss by another amount.", "this_stack": {"electron_barrier_ev": 1.383, "hole_barrier_ev": 1.387, "r2scan_gap_at_one_k_point_ev": 1.236}, "mean_of_all_stacks": {"electron_barrier_ev": 1.395, "hole_barrier_ev": 1.377, "percent_with_a_gap": 50.0}, "partly_crystallised": false, "strongest_bragg_peak_of_the_cations": 0.371, "mean_atom_of_the_channel_faces": {"bonds_to_insulator_anions": 2.0, "bonds_to_insulator_cations": 0.0, "bonds_along_the_face": 0.0, "share_with_under_four_bonds": 0.0}, "largest_force_left_ev_angstrom": 0.071, "quench_ps": 13.8, "structure_from_learned_potential": {"lattice_angstrom": [[10.88, 0.0, 0.0], [0.0, 10.88, 0.0], [0.0, 0.0, 31.91]], "sites_fractional": [["Si", 0.0033, 0.0273, 0.4267], ["Si", 0.2201, 0.23, 0.4302], ["Si", 0.9732, 0.483, 0.4263], ["Si", 0.2755, 0.7672, 0.4266], ["Si", 0.4889, 0.9713, 0.4314], ["Si", 0.7494, 0.296, 0.4237], ["Si", 0.5078, 0.5178, 0.4245], ["Si", 0.7237, 0.7165, 0.4245], ["Si", 0.1207, 0.3739, 0.3861], ["Si", 0.3754, 0.1223, 0.39], ["Si", 0.1212, 0.8782, 0.3873], ["Si", 0.3748, 0.6302, 0.3819], ["Si", 0.6159, 0.3884, 0.3785], ["Si", 0.8641, 0.1377, 0.3852], ["Si", 0.6219, 0.8695, 0.3847], ["Si", 0.8718, 0.6221, 0.3819], ["Si", 0.9984, 0.2508, 0.3413], ["Si", 0.2503, 0.0016, 0.3435], ["Si", 0.001, 0.7516, 0.3421], ["Si", 0.2475, 0.4991, 0.3424], ["Si", 0.4952, 0.2459, 0.3424], ["Si", 0.748, 1.0, 0.3429], ["Si", 0.5005, 0.7511, 0.3396], ["Si", 0.7504, 0.5017, 0.3381], ["Si", 0.125, 0.125, 0.2983], ["Si", 0.375, 0.375, 0.2983], ["Si", 0.125, 0.625, 0.2983], ["Si", 0.375, 0.875, 0.2983], ["Si", 0.625, 0.125, 0.2983], ["Si", 0.875, 0.375, 0.2983], ["Si", 0.625, 0.625, 0.2983], ["Si", 0.875, 0.875, 0.2983], ["Si", 0.0, 0.0, 0.2557], ["Si", 0.25, 0.25, 0.2557], ["Si", 0.0, 0.5, 0.2557], ["Si", 0.25, 0.75, 0.2557], ["Si", 0.5, 0.0, 0.2557], ["Si", 0.75, 0.25, 0.2557], ["Si", 0.5, 0.5, 0.2557], ["Si", 0.75, 0.75, 0.2557], ["Si", 0.125, 0.375, 0.2131], ["Si", 0.375, 0.125, 0.2131], ["Si", 0.125, 0.875, 0.2131], ["Si", 0.375, 0.625, 0.2131], ["Si", 0.625, 0.375, 0.2131], ["Si", 0.875, 0.125, 0.2131], ["Si", 0.625, 0.875, 0.2131], ["Si", 0.875, 0.625, 0.2131], ["Si", 0.0, 0.25, 0.1705], ["Si", 0.25, 0.0, 0.1705], ["Si", 0.0, 0.75, 0.1705], ["Si", 0.25, 0.5, 0.1705], ["Si", 0.5, 0.25, 0.1705], ["Si", 0.75, 0.0, 0.1705], ["Si", 0.5, 0.75, 0.1705], ["Si", 0.75, 0.5, 0.1705], ["Si", 0.125, 0.125, 0.1279], ["Si", 0.375, 0.375, 0.1279], ["Si", 0.125, 0.625, 0.1279], ["Si", 0.375, 0.875, 0.1279], ["Si", 0.625, 0.125, 0.1279], ["Si", 0.875, 0.375, 0.1279], ["Si", 0.625, 0.625, 0.1279], ["Si", 0.875, 0.875, 0.1279], ["Si", 0.003, 0.9967, 0.083], ["Si", 0.2484, 0.2509, 0.0833], ["Si", 0.9988, 0.5036, 0.0828], ["Si", 0.2472, 0.75, 0.0837], ["Si", 0.4955, 0.0022, 0.087], ["Si", 0.7508, 0.248, 0.0843], ["Si", 0.4987, 0.5003, 0.0835], ["Si", 0.7523, 0.746, 0.0839], ["Si", 0.124, 0.3778, 0.0396], ["Si", 0.3715, 0.1185, 0.0417], ["Si", 0.1271, 0.8723, 0.0375], ["Si", 0.3644, 0.6185, 0.04], ["Si", 0.6225, 0.3707, 0.0407], ["Si", 0.8741, 0.1195, 0.0409], ["Si", 0.6184, 0.8746, 0.0466], ["Si", 0.8772, 0.6295, 0.0358], ["Si", 0.983, 0.2642, 0.9991], ["Si", 0.2737, 0.9783, 0.9938], ["Si", 0.029, 0.7401, 0.9875], ["Si", 0.2171, 0.518, 0.991], ["Si", 0.5132, 0.2189, 0.9992], ["Si", 0.7178, 0.0141, 0.0028], ["Si", 0.4815, 0.7656, 0.0038], ["Si", 0.7755, 0.4658, 0.9972], ["N", 0.3324, 0.9214, 0.8412], ["Dy", 0.7091, 0.3068, 0.5771], ["N", 0.8093, 0.4402, 0.7012], ["O", 0.6039, 0.8859, 0.7256], ["N", 0.9882, 0.5983, 0.6511], ["N", 0.2354, 0.0215, 0.9439], ["O", 0.1005, 0.1242, 0.8735], ["Dy", 0.3262, 0.4941, 0.8623], ["Dy", 0.4954, 0.4878, 0.9569], ["N", 0.1158, 0.6191, 0.9709], ["Dy", 0.7305, 0.8801, 0.6734], ["O", 0.2885, 0.4555, 0.9501], ["Dy", 0.8051, 0.8677, 0.8441], ["O", 0.602, 0.1706, 0.542], ["Dy", 0.5348, 0.9865, 0.5633], ["O", 0.2966, 0.6325, 0.55], ["Dy", 0.7633, 0.7361, 0.9482], ["N", 0.3314, 0.3764, 0.7137], ["Dy", 0.6751, 0.0384, 0.7682], ["Dy", 0.4643, 0.2573, 0.7532], ["Dy", 0.4162, 0.7749, 0.6489], ["O", 0.0556, 0.3361, 0.6699], ["Dy", 0.9274, 0.1721, 0.8349], ["Dy", 0.2445, 0.2374, 0.9254], ["N", 0.0781, 0.1045, 0.5836], ["Dy", 0.2172, 0.7688, 0.8116], ["Dy", 0.7275, 0.7456, 0.5313], ["O", 0.1171, 0.1203, 0.4429], ["O", 0.5113, 0.5138, 0.8924], ["N", 0.6228, 0.8821, 0.8164], ["O", 0.3612, 0.0636, 0.5251], ["O", 0.6642, 0.2535, 0.4625], ["Al", 0.4788, 0.0865, 0.6547], ["Dy", 0.888, 0.0239, 0.5918], ["N", 0.6275, 0.127, 0.9829], ["O", 0.7992, 0.0553, 0.7057], ["Dy", 0.1636, 0.246, 0.7225], ["O", 0.3618, 0.1683, 0.6271], ["Dy", 0.35, 0.869, 0.9078], ["O", 0.5955, 0.4237, 0.6214], ["O", 0.6225, 0.7141, 0.6425], ["O", 0.5307, 0.773, 0.5405], ["O", 0.3498, 0.2804, 0.8667], ["O", 0.8466, 0.0402, 0.886], ["O", 0.7156, 0.5106, 0.9517], ["O", 0.7967, 0.7608, 0.4663], ["O", 0.3808, 0.8654, 0.9832], ["O", 0.7575, 0.94, 0.9597], ["Dy", 0.2459, 0.099, 0.8205], ["Dy", 0.5532, 0.7502, 0.7696], ["Dy", 0.4976, 0.561, 0.571], ["O", 0.8619, 0.3869, 0.4416], ["Dy", 0.7438, 0.2389, 0.6857], ["O", 0.3666, 0.8856, 0.5923], ["Dy", 0.3291, 0.8165, 0.5252], ["O", 0.3895, 0.9648, 0.6742], ["Al", 0.4962, 0.9738, 0.8392], ["O", 0.2242, 0.698, 0.4686], ["O", 0.5499, 0.701, 0.9636], ["O", 0.2481, 0.5425, 0.8016], ["O", 0.8999, 0.8639, 0.6298], ["O", 0.2519, 0.2737, 0.4786], ["O", 0.0493, 0.2063, 0.9577], ["O", 0.434, 0.4469, 0.4609], ["O", 0.1272, 0.4569, 0.8758], ["Dy", 0.2734, 0.9375, 0.7283], ["O", 0.5366, 0.2131, 0.6835], ["N", 0.9162, 0.8047, 0.7128], ["Dy", 0.2511, 0.4799, 0.5087], ["O", 0.6341, 0.2743, 0.8826], ["N", 0.4991, 0.1267, 0.8134], ["O", 0.0133, 0.6818, 0.8196], ["O", 0.1001, 0.4399, 0.5565], ["Al", 0.5101, 0.2654, 0.8459], ["O", 0.8581, 0.2399, 0.533], ["Dy", 0.2595, 0.5601, 0.7339], ["O", 0.1273, 0.0582, 0.694], ["Dy", 0.7114, 0.475, 0.8775], ["O", 0.2497, 0.6956, 0.8808], ["N", 0.851, 0.3922, 0.8272], ["O", 0.9293, 0.6881, 0.5369], ["Dy", 0.2143, 0.0047, 0.6286], ["N", 0.976, 0.8027, 0.9413], ["O", 0.3587, 0.5691, 0.6326], ["Dy", 0.7215, 0.4198, 0.7737], ["O", 0.0841, 0.2468, 0.7888], ["O", 0.4129, 0.3965, 0.5433], ["O", 0.8249, 0.1957, 0.6214], ["O", 0.5256, 0.9687, 0.8956], ["O", 0.3785, 0.8688, 0.4468], ["N", 0.8605, 0.0143, 0.7973], ["Dy", 0.763, 0.553, 0.6421], ["O", 0.6931, 0.546, 0.5449], ["Dy", 0.6638, 0.0961, 0.9144], ["Dy", 0.1643, 0.0895, 0.5204], ["Dy", 0.0521, 0.4446, 0.8122], ["O", 0.1387, 0.9375, 0.7802], ["O", 0.7141, 0.6258, 0.7734], ["O", 0.8777, 0.3635, 0.9827], ["Dy", 0.4635, 0.2428, 0.4995], ["O", 0.1433, 0.8929, 0.5177], ["O", 0.6164, 0.6172, 0.4399], ["O", 0.5657, 0.0196, 0.4711], ["Dy", 0.7581, 0.0987, 0.4967], ["O", 0.7475, 0.9507, 0.5453], ["O", 0.7828, 0.6793, 0.8854], ["Dy", 0.9709, 0.9847, 0.7385], ["O", 0.3072, 0.1284, 0.7528], ["N", 0.175, 0.7957, 0.6493], ["O", 0.0244, 0.5417, 0.4702], ["Dy", 0.4129, 0.3593, 0.6494], ["O", 0.8601, 0.4331, 0.5947], ["O", 0.602, 0.0099, 0.6288], ["N", 0.3439, 0.745, 0.7482], ["O", 0.5306, 0.3902, 0.8082], ["O", 0.0517, 0.5099, 0.7397], ["O", 0.6718, 0.2399, 0.751], ["Al", 0.0031, 0.7686, 0.663], ["Dy", 0.0173, 0.7727, 0.4853], ["Dy", 0.017, 0.0183, 0.9277], ["O", 0.9379, 0.9821, 0.47], ["Dy", 0.0127, 0.2982, 0.6037], ["O", 0.4424, 0.2776, 0.9584], ["Dy", 0.0665, 0.6389, 0.8993], ["Dy", 0.9083, 0.4899, 0.531], ["Dy", 0.1675, 0.6193, 0.6106], ["Dy", 0.9064, 0.6595, 0.7582], ["Al", 0.977, 0.4697, 0.6895]]}, "structure_after_r2scan": {"lattice_angstrom": [[10.88, 0.0, 0.0], [0.0, 10.88, 0.0], [0.0, 0.0, 31.91]], "sites_fractional": [["Si", 0.0078, 0.0271, 0.4283], ["Si", 0.2241, 0.229, 0.4311], ["Si", 0.9769, 0.4812, 0.4274], ["Si", 0.2787, 0.7685, 0.4277], ["Si", 0.4942, 0.9704, 0.4328], ["Si", 0.7527, 0.2956, 0.4247], ["Si", 0.5111, 0.5215, 0.4257], ["Si", 0.7284, 0.7165, 0.4254], ["Si", 0.1231, 0.3726, 0.3867], ["Si", 0.3789, 0.1216, 0.3911], ["Si", 0.1235, 0.8786, 0.3882], ["Si", 0.3764, 0.6314, 0.3825], ["Si", 0.6183, 0.3887, 0.3799], ["Si", 0.867, 0.1365, 0.3866], ["Si", 0.6252, 0.8691, 0.3854], ["Si", 0.8748, 0.6209, 0.3827], ["Si", 0.999, 0.2506, 0.3417], ["Si", 0.252, 0.0021, 0.3437], ["Si", 0.002, 0.7518, 0.3425], ["Si", 0.2487, 0.4997, 0.3426], ["Si", 0.4968, 0.2469, 0.3428], ["Si", 0.7494, 0.0005, 0.3431], ["Si", 0.502, 0.7519, 0.3399], ["Si", 0.7513, 0.502, 0.3385], ["Si", 0.125, 0.125, 0.2983], ["Si", 0.375, 0.375, 0.2983], ["Si", 0.125, 0.625, 0.2983], ["Si", 0.375, 0.875, 0.2983], ["Si", 0.625, 0.125, 0.2983], ["Si", 0.875, 0.375, 0.2983], ["Si", 0.625, 0.625, 0.2983], ["Si", 0.875, 0.875, 0.2983], ["Si", 0.0, 0.0, 0.2557], ["Si", 0.25, 0.25, 0.2557], ["Si", 0.0, 0.5, 0.2557], ["Si", 0.25, 0.75, 0.2557], ["Si", 0.5, 0.0, 0.2557], ["Si", 0.75, 0.25, 0.2557], ["Si", 0.5, 0.5, 0.2557], ["Si", 0.75, 0.75, 0.2557], ["Si", 0.125, 0.375, 0.2131], ["Si", 0.375, 0.125, 0.2131], ["Si", 0.125, 0.875, 0.2131], ["Si", 0.375, 0.625, 0.2131], ["Si", 0.625, 0.375, 0.2131], ["Si", 0.875, 0.125, 0.2131], ["Si", 0.625, 0.875, 0.2131], ["Si", 0.875, 0.625, 0.2131], ["Si", 0.0, 0.25, 0.1705], ["Si", 0.25, 0.0, 0.1705], ["Si", 0.0, 0.75, 0.1705], ["Si", 0.25, 0.5, 0.1705], ["Si", 0.5, 0.25, 0.1705], ["Si", 0.75, 0.0, 0.1705], ["Si", 0.5, 0.75, 0.1705], ["Si", 0.75, 0.5, 0.1705], ["Si", 0.125, 0.125, 0.1279], ["Si", 0.375, 0.375, 0.1279], ["Si", 0.125, 0.625, 0.1279], ["Si", 0.375, 0.875, 0.1279], ["Si", 0.625, 0.125, 0.1279], ["Si", 0.875, 0.375, 0.1279], ["Si", 0.625, 0.625, 0.1279], ["Si", 0.875, 0.875, 0.1279], ["Si", 0.0042, 0.996, 0.0836], ["Si", 0.2497, 0.2507, 0.0837], ["Si", 0.0014, 0.5028, 0.0826], ["Si", 0.2492, 0.749, 0.0841], ["Si", 0.4975, 0.0007, 0.0875], ["Si", 0.7523, 0.2469, 0.0846], ["Si", 0.4997, 0.4995, 0.0837], ["Si", 0.7542, 0.7447, 0.0843], ["Si", 0.13, 0.3794, 0.0393], ["Si", 0.3754, 0.1198, 0.0429], ["Si", 0.1299, 0.873, 0.0385], ["Si", 0.3661, 0.6174, 0.0401], ["Si", 0.625, 0.3708, 0.0414], ["Si", 0.8764, 0.1182, 0.0415], ["Si", 0.6222, 0.8741, 0.0474], ["Si", 0.8803, 0.6302, 0.036], ["Si", 0.9867, 0.2644, 0.0009], ["Si", 0.2798, 0.9786, 0.996], ["Si", 0.0328, 0.7407, 0.9885], ["Si", 0.2204, 0.5214, 0.9894], ["Si", 0.5171, 0.2201, 0.0003], ["Si", 0.72, 0.0139, 0.0032], ["Si", 0.4858, 0.7645, 0.0054], ["Si", 0.7784, 0.4657, 0.9981], ["N", 0.3492, 0.9244, 0.8436], ["Dy", 0.7202, 0.307, 0.5788], ["N", 0.827, 0.4358, 0.702], ["O", 0.6266, 0.8874, 0.7302], ["N", 0.9998, 0.6016, 0.6538], ["N", 0.2437, 0.0233, 0.9462], ["O", 0.1194, 0.1294, 0.8757], ["Dy", 0.3178, 0.5107, 0.8703], ["Dy", 0.5052, 0.4862, 0.9561], ["N", 0.1141, 0.6184, 0.9711], ["Dy", 0.7444, 0.8829, 0.6752], ["O", 0.2954, 0.4648, 0.9483], ["Dy", 0.8342, 0.8714, 0.8452], ["O", 0.6128, 0.1706, 0.5433], ["Dy", 0.5472, 0.9863, 0.5639], ["O", 0.3056, 0.6324, 0.5512], ["Dy", 0.7696, 0.736, 0.9491], ["N", 0.3521, 0.3837, 0.7183], ["Dy", 0.6946, 0.0408, 0.7711], ["Dy", 0.4862, 0.2611, 0.7564], ["Dy", 0.4283, 0.7764, 0.6465], ["O", 0.08, 0.3447, 0.672], ["Dy", 0.9468, 0.1724, 0.8369], ["Dy", 0.2506, 0.2349, 0.9256], ["N", 0.0899, 0.1057, 0.5852], ["Dy", 0.2281, 0.7798, 0.8147], ["Dy", 0.7371, 0.7428, 0.5321], ["O", 0.1207, 0.1209, 0.445], ["O", 0.5162, 0.5246, 0.8925], ["N", 0.6431, 0.8866, 0.8214], ["O", 0.3723, 0.0672, 0.5262], ["O", 0.666, 0.2515, 0.4632], ["Al", 0.4915, 0.0883, 0.6566], ["Dy", 0.9018, 0.0222, 0.5926], ["N", 0.6311, 0.1281, 0.9839], ["O", 0.816, 0.0573, 0.7078], ["Dy", 0.1884, 0.2452, 0.7231], ["O", 0.3706, 0.1718, 0.6318], ["Dy", 0.3575, 0.8714, 0.9101], ["O", 0.6077, 0.4249, 0.6235], ["O", 0.6395, 0.7182, 0.6449], ["O", 0.5398, 0.7701, 0.5433], ["O", 0.3583, 0.2936, 0.8684], ["O", 0.8634, 0.0444, 0.8873], ["O", 0.7203, 0.5108, 0.9526], ["O", 0.8033, 0.759, 0.4672], ["O", 0.385, 0.8656, 0.9859], ["O", 0.7594, 0.9408, 0.9601], ["Dy", 0.2667, 0.1018, 0.8209], ["Dy", 0.5723, 0.7542, 0.7742], ["Dy", 0.5069, 0.5569, 0.5717], ["O", 0.8633, 0.3882, 0.4432], ["Dy", 0.7562, 0.2376, 0.6865], ["O", 0.376, 0.8904, 0.5921], ["Dy", 0.3391, 0.8147, 0.5256], ["O", 0.4076, 0.9618, 0.675], ["Al", 0.5127, 0.9774, 0.843], ["O", 0.2293, 0.6986, 0.47], ["O", 0.5539, 0.7012, 0.965], ["O", 0.2501, 0.5497, 0.8063], ["O", 0.9181, 0.8695, 0.6333], ["O", 0.2599, 0.2736, 0.4791], ["O", 0.0535, 0.2065, 0.9595], ["O", 0.4379, 0.4539, 0.4631], ["O", 0.1203, 0.468, 0.8776], ["Dy", 0.2939, 0.9372, 0.7299], ["O", 0.5505, 0.2139, 0.6858], ["N", 0.9364, 0.809, 0.7161], ["Dy", 0.2584, 0.4806, 0.5091], ["O", 0.6385, 0.2844, 0.8892], ["N", 0.514, 0.1327, 0.8186], ["O", 0.0095, 0.7261, 0.8253], ["O", 0.1095, 0.4403, 0.5585], ["Al", 0.5197, 0.275, 0.85], ["O", 0.8617, 0.2518, 0.5313], ["Dy", 0.2734, 0.5656, 0.7392], ["O", 0.1483, 0.0594, 0.6954], ["Dy", 0.7149, 0.474, 0.8748], ["O", 0.2447, 0.7074, 0.8835], ["N", 0.8692, 0.3868, 0.8274], ["O", 0.9374, 0.6859, 0.5381], ["Dy", 0.2267, 0.0057, 0.6299], ["N", 0.9785, 0.8102, 0.9442], ["O", 0.3725, 0.5682, 0.6324], ["Dy", 0.7442, 0.421, 0.7736], ["O", 0.1062, 0.2439, 0.7893], ["O", 0.42, 0.3952, 0.5442], ["O", 0.8394, 0.195, 0.6217], ["O", 0.5337, 0.9729, 0.8995], ["O", 0.3837, 0.8678, 0.4484], ["N", 0.8803, 0.0176, 0.7989], ["Dy", 0.78, 0.5539, 0.6434], ["O", 0.7038, 0.5429, 0.5468], ["Dy", 0.6757, 0.0978, 0.9154], ["Dy", 0.1757, 0.0895, 0.5215], ["Dy", 0.0693, 0.4326, 0.8124], ["O", 0.1593, 0.9495, 0.7823], ["O", 0.7324, 0.6287, 0.7772], ["O", 0.8807, 0.3625, 0.9847], ["Dy", 0.4718, 0.2429, 0.5006], ["O", 0.1529, 0.8933, 0.5192], ["O", 0.6195, 0.6202, 0.4419], ["O", 0.573, 0.0151, 0.4728], ["Dy", 0.7656, 0.1007, 0.4976], ["O", 0.7576, 0.9502, 0.5465], ["O", 0.8168, 0.6665, 0.8892], ["Dy", 0.9898, 0.9905, 0.7394], ["O", 0.3331, 0.1282, 0.7535], ["N", 0.1928, 0.7935, 0.6514], ["O", 0.0321, 0.5376, 0.4712], ["Dy", 0.4277, 0.3628, 0.6526], ["O", 0.8728, 0.4321, 0.5967], ["O", 0.6142, 0.0131, 0.6299], ["N", 0.3594, 0.7486, 0.7548], ["O", 0.5668, 0.3933, 0.8127], ["O", 0.0632, 0.5186, 0.7436], ["O", 0.6896, 0.24, 0.7524], ["Al", 0.0204, 0.7703, 0.6655], ["Dy", 0.0248, 0.7721, 0.4868], ["Dy", 0.0292, 0.0195, 0.9301], ["O", 0.9443, 0.981, 0.4718], ["Dy", 0.0266, 0.2998, 0.6064], ["O", 0.4414, 0.2798, 0.9609], ["Dy", 0.0466, 0.6502, 0.8965], ["Dy", 0.917, 0.4832, 0.5319], ["Dy", 0.1797, 0.6168, 0.6121], ["Dy", 0.924, 0.6693, 0.7631], ["Al", 0.9931, 0.4737, 0.6921]]}, "definitions": "The barrier for holes is the channel's valence edge less the insulator's, and that for electrons is the insulator's conduction edge less the channel's. By our own rule, the glass's valence edge passes over one filled level for every 20 anions, which in oxides usually puts it 0.2 to 0.7 eV under the highest, and with nitrogen can put it further. Its conduction edge passes over up to as many empty levels that are spread over fewer than ten atoms.", "run_times": ["r²SCAN and HSE06 on the channel's crystal in our DFT code (8 atoms): 26 s on 16 vCPUs (Intel Xeon).", "melt, quench and vibrations of the glass with PET-MAD, 6 runs (97 atoms): 771 to 2,212 s each on 4 vCPUs (AMD EPYC, Intel Xeon).", "r²SCAN relaxation of the glass in our DFT code, 6 runs (97 atoms): 201 to 434 s each on 16 vCPUs (Intel Xeon).", "levels of the glass in our DFT code, once with HSE06 and twice with dielectric-dependent PBE0, 6 runs (97 atoms): 341 to 575 s each on 16 vCPUs (AMD EPYC, Intel Xeon).", "melt and quench of the insulator on the channel with PET-MAD, 10 runs (216 atoms): 539 to 1,076 s each on 16 vCPUs (AMD EPYC, Intel Xeon).", "r²SCAN relaxation of the stack in our DFT code, 10 runs (216 atoms): 137 to 373 s each on 16 vCPUs (AMD EPYC, Intel Xeon)."]}